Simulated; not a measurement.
{"formula": "CrCo2ZnC", "space_group": "P4/mmm", "property": "magnetocrystalline anisotropy and orbital moments", "method": {"name": "r²SCAN with spin–orbit coupling, in the projected form, by second variation, summed by tetrahedra, without the spins' canting", "program": "dft", "known_error": "On 20 ferromagnetic metals in our tests, given their measured structures and orders, it had the measured easy direction for 16 and the anisotropy constant within a factor of two for 10, but another order can reverse its sign. r²SCAN has no unique form for spins that can tilt. On 60 random magnets with small cells, in the DFT code but with smearing, older PAW data and coarser k-meshes, the spin–orbit part in its multicollinear form, which we trust less, differed from the projected form's by a median of 21%, and had the other sign for 6."}, "notes": ["The anisotropy is for 0 K, and includes the dipolar energy. We haven't tested the orbital moments against measurements.", "The remaining notes are on the crystal's structure and ground state.", "r²SCAN puts the magnetic metals Cr, Fe and Co too low in energy beside many of their compounds, so one that has been made can seem unstable, most of all where that element is among its competing phases.", "r²SCAN can give a metal moments that are too large, or that the real one lacks, and can choose the wrong order."], "values": {"anisotropy_constant_MJ_per_m3": -1.24, "anisotropy_energy_meV_per_magnetic_atom": -0.14, "easy_plane_at_right_angles_to": "c", "direction_is_clear_of_the_k_point_error": true, "field_that_turns_it_out_of_the_plane_T": 3.2, "spin_magnetisation_T": 0.96, "orbital_moments_μB": {"spins along c": {"Cr": -0.005, "Co": 0.039, "Zn": -0.002, "C": -0.004}, "spins along a": {"Cr": 0.01, "Co": 0.06, "Zn": -0.002, "C": 0.001}}}, "structure": {"cell": {"a": 3.764, "c": 3.853}, "sites": [["Cr", "1a", 0, 0, 0], ["Co", "2e", 0, 0.5, 0.5], ["Zn", "1c", 0.5, 0.5, 0], ["C", "1b", 0, 0, 0.5]], "relaxed_in": "r²SCAN", "starting_structure": "a calculated one from the Alexandria database"}, "ground_state": {"method": "r²SCAN", "program": "dft", "energy_above_hull_meV_per_atom": 111, "magnetic_order": "ferromagnetic"}, "notes_on_the_results": {"notes": ["Spin–orbit coupling is added to the collinear state by second variation. In r²SCAN the spin moments within atomic spheres are Cr 1.90, Co 1.17, Zn −0.06, C −0.11 μB. The magnetic atoms are taken to be those of Cr and Co.", "The spins lie in the plane at right angles to c. Along c they cost 0.141 meV per magnetic atom more, so K = −1.24 MJ/m³, to within about 0.05 from the k-points and how they are summed.", "In meV per magnetic atom, the energy along a less that along c is made of −0.142 from spin–orbit coupling in second variation with smearing, −0.006 from removing the smearing and +0.007 from the dipolar fields between the atoms (without a sample's shape). Half the change in each element's spin–orbit energy is Cr −0.048, Co −0.093, Zn +0.003, C +0.000. That splits what two elements cause together equally between them, and would add up to the first part if second order were exact.", "Orbital moments are means over a site's atoms, projected on orthogonalised (Löwdin) atomic orbitals, in second variation, and positive where parallel to the atom's spin.", "As a magnet it has no easy axis, and so no magnetic hardness.", "The dipolar part is summed over the spin density of the run without spin–orbit coupling. It leaves out each atom's field on itself, taking an atom to be all the points that lie nearest to it. With touching spheres as the atoms, it would be +0.003 meV per magnetic atom, in place of +0.007.", "In its projected form, r²SCAN sees the spin density only along the direction that is being tested, so a tilt of the spins away from that direction has no exchange field. Symmetry lets the spins cant when they lie along some of these directions. The projected form leaves out the energy of that canting, which can exceed the whole anisotropy, and reverse its sign.", "The finest k-mesh has 5,488 points. The directions' energies are summed on it by tetrahedra, which have no smearing but converge more slowly with the k-mesh. The density, the spin and orbital moments and the elements' shares have a Gaussian smearing of 0.1 eV. The PAW data and the cutoff, of 561 eV, are the defaults of the DFT code."]}, "run_times": {"this_property": ["r²SCAN single point (5 atoms, 686 k-points, spin-polarised): 22 s on 4 vCPUs (Intel Xeon).", "NumPy and SciPy, dipolar sum over the spin density: 4 s on 4 vCPUs (Intel Xeon).", "r²SCAN single point with force-theorem magnetic anisotropy, continued from the converged state (5 atoms, 686 k-points, 5,488-point k-mesh for the non-self-consistent bands, spin-polarised): 2.4 min on 4 vCPUs (Intel Xeon).", "Together these used 11 vCPU-minutes."]}}